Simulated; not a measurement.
{"formula": "Ta2Al", "space_group": "P4_2/mnm", "property": "relaxed structure and ground state", "method": {"name": "revPBE", "program": "dft", "in_general": "The crystal is relaxed with density functional theory in a plane-wave PAW code, using revPBE, a GGA functional, with spin. DFT starts from a learned potential's guess (PET-MAD or PET-OMat) where that lies near the starting structure, and from the starting structure too where the guess goes far. A few collinear magnetic orders are tried wherever a moment survives, and the relaxation keeps the starting symmetry unless such an order lowers it. All this is at 0 K, for perfectly ordered crystals, without zero-point energy, spin–orbit coupling, a Hubbard U or long-range dispersion forces."}, "structure": {"cell": {"a": 9.986, "c": 5.24}, "sites": [["Ta", "4f", 0.3979, 0.3979, 0], ["Ta", "8i", 0.1292, 0.4644, 0], ["Ta", "8j", 0.1815, 0.1815, 0.2517], ["Al", "2a", 0, 0, 0], ["Al", "8i", 0.0664, 0.7372, 0]], "relaxed_in": "revPBE", "starting_structure": "a calculated one from the Materials Project", "before_relaxation": {"space_group": "P4_2/mnm", "cell": {"a": 9.905, "c": 5.195}, "sites": [["Ta", "4f", 0.398, 0.398, 0], ["Ta", "8i", 0.1292, 0.4642, 0], ["Ta", "8j", 0.1814, 0.1814, 0.2518], ["Al", "2a", 0, 0, 0], ["Al", "8i", 0.0664, 0.7376, 0]]}}, "values": {"volume_Å3_per_atom": 17.42, "density_g_per_cm3": 12.36, "formation_energy_eV_per_atom": -0.25, "band_gap_eV": 0.0, "magnetic_order": "none"}, "notes_on_the_results": {"notes": ["Relaxed Ta₂Al: space group P4_2/mnm, 30 atoms in the primitive cell, 17.42 Å³ per atom, 12.36 g/cm³", "Neighbours: Ta1 has 9 Ta at 2.76 to 3.33 Å and 6 Al (2 at 2.99 and 4 at 3.09 Å). Ta2 has 10 Ta (2 at 2.68 to 2.76 and 8 at 3.16 to 3.23 Å) and 4 Al (1 at 2.80, 1 at 2.81 and 2 at 2.85 Å). Ta3 has 9 Ta (2 at 2.60 to 2.64 and 7 at 3.16 to 3.33 Å) and 5 Al (1 at 2.88, 2 at 2.89 and 2 at 2.92 Å). Al1 has 4 Al at 2.71 Å and 8 Ta (4 at 2.88 and 4 at 2.99 Å) [icosahedron]. Al2 has 2 Al at 2.71 and 2.77 Å and 10 Ta at 2.80 to 3.09 Å [icosahedron].", "Formation energy: −0.250 eV per atom, from bcc Ta (space group Im-3m) and fcc Al (space group Fm-3m).", "Magnetism: no moments. No lower state came from starting with parallel spins.", "Band gap (revPBE): none, so it is a metal. The density of states at the Fermi level, averaged over about 0.1 eV, is 0.57 per eV per atom."]}, "run_times": {"this_calculation": ["The learned potential PET-MAD, first guess at the structure, which DFT may not use (30 atoms): 12 s on 4 vCPUs (Intel Xeon).", "revPBE single point, 2 runs (30 atoms): 28 s (72 k-points, light settings) and 37 s (24 k-points, spin-polarised) on 4 vCPUs (Intel Xeon).", "revPBE single point, 3 runs (30 atoms): from 10 s (72 k-points, spin-polarised, light settings) to 60 s (180 k-points) on 16 vCPUs, summing to 85 s.", "revPBE relaxation (30 atoms, 72 k-points, 5 steps): 10 s on 16 vCPUs (AMD EPYC).", "revPBE single point with band energies (30 atoms, 80 k-points, bands at 72 k-points): 18 s on 16 vCPUs (AMD EPYC).", "Together these used 35 vCPU-minutes."]}}